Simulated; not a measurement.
{"formula": "NiO", "space_group": "Fm-3m", "property": "the elastic constants, and the bulk, shear and Young's moduli", "method": {"name": "small strains, starting from the crystal as relaxed in r²SCAN+D4", "program": "our DFT code", "run_in": "r²SCAN+D4", "as_run": ["Our DFT code strained the relaxed crystal, in r²SCAN+D4."], "in_general": "The cell is strained slightly along each independent direction, its atoms are relaxed, and the elastic constants are read from the stresses, in the ground state's own method and magnetic order. The moduli are Hill's means for a dense polycrystal at 0 K. They say how a perfect crystal gives at first, and nothing of when it yields or breaks. Our DFT code, VASP or ABINIT gives the forces and stresses, and our own scripts fit the constants to them. Outside our DFT code they also relax the atoms, and they correct VASP's stress for its cutoff."}, "notes": ["Our DFT code strained the relaxed crystal, in r²SCAN+D4."], "structure": {"cell": {"a": 4.153}, "sites": [["Ni", "4a", 0, 0, 0], ["O", "4b", 0.5, 0.5, 0.5]], "relaxed_in": "r²SCAN+D4", "starting_structure": "a measured one from the Crystallography Open Database"}, "values": {"bulk_modulus_in_GPa": 224, "shear_modulus_in_GPa": 102, "Young's_modulus_in_GPa": 266}, "notes_on_the_results": {"notes": ["Elastic constants in GPa (atoms relaxed under strains of about 1%, averaged over magnetic domains): C₁₁ = 414, C₁₂ = 129, C₄₄ = 81.7.", "A polycrystal, by Hill's mean: bulk modulus 224 GPa, shear modulus 102 GPa, Young's modulus 266 GPa, Poisson's ratio 0.30.", "A scan of these strained cells with the program dftd4 found no sharp step in D4."]}, "run_times": {"this_calculation": ["Our DFT code, r²SCAN+D4 relaxation in a fixed cell for the elastic constants, 5 runs (4 atoms, 500 k-points, spin-polarised, 1 step): 14 to 23 s each on 4 vCPUs (Intel Xeon), summing to 83 s.", "dftd4, D4 dispersion coefficients under strain (4 atoms): 1 s on 4 vCPUs (AMD EPYC).", "Together these used 5.6 vCPU-minutes."]}}